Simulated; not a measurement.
{"formula": "CaB2C2", "space_group": "I4/mcm", "property": "self-trapping of a carrier as a small polaron", "of": {"carrier": "electron"}, "method": {"name": "r²SCAN supercell at one k-point, searched from several distortions in PBEsol, with the carrier's self-interaction avoided by taking its energy from an orbital of the distorted, neutral cell and its forces from a run with a twentieth of it", "program": "VASP 6.6.1, with our DFT code for the permittivities", "known_error": "In 34 cases in oxides and halides, of which only three were free holes, it agreed with measurement on whether a carrier traps itself."}, "notes": ["A starting distortion around a single atom was calculated for B and Ca, and for no other element."], "values": {"trapping_energy_eV": 0.0}, "structure": {"cell": {"a": 5.346, "c": 7.391}, "sites": [["Ca", "4a", 0, 0, 0.25], ["B", "8h", 0.1385, 0.6385, 0], ["C", "8h", 0.3404, 0.8404, 0]], "relaxed_in": "r²SCAN", "starting_structure": "a calculated one from the Materials Project"}, "ground_state": {"method": "r²SCAN", "program": "our DFT code", "energy_above_hull_meV_per_atom": 0, "magnetic_order": "none"}, "notes_on_the_results": {"notes": ["The supercell has 80 atoms, and its images lie 10.6 Å apart. In that cell, at one mean-value k-point, away from Γ, VASP relaxed three starting distortions with PBEsol, in which none bound the electron, and then the likeliest of them with r²SCAN. In r²SCAN, at that k-point, the undistorted cell's lowest empty orbital is 62% on B, 31% on Ca and 7% on C, counting only what lies within spheres about the atoms, which would miss much of it if it is s-like.", "No self-trapped electron was found. From the likeliest starting structure it spread too far to count as localised in both functionals, even when the forces that it exerts on the atoms were artificially increased. So the trapping energy is given as 0. A large polaron, wider than the cell, isn't ruled out.", "The remaining notes are on the crystal's structure and ground state.", "At its size, the gap in r²SCAN is typically 20 to 40% too narrow, by our tests, and can be under half the real one."]}, "run_times": {"this_property": ["Our DFT code, r²SCAN single point (10 atoms, 5×5×5 k-mesh): 6 s on 4 vCPUs (AMD EPYC).", "Our DFT code, r²SCAN DFPT Γ-point phonons, permittivity and Born charges with their ground state (10 atoms, 192 k-points, 9×9×9 k-mesh for the density and further k-points of its own for the field's response): 22 s on 16 vCPUs (AMD EPYC)."]}}